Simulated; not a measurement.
{"property": "capture of carriers at a defect's level", "host": "bixbyite Y₂O₃", "formula": "Y2O3", "space_group": "Ia-3", "defect": "a vacancy of Y", "symbol": "v_Y", "level": "(0/-1)", "lies_on": "site 2 of Y's 2 kinds (6 O at a mean 2.28 Å in the crystal)", "series": ["Capture at the levels of v_Y in bixbyite Y₂O₃", "Capture at the (0/-1) level of v_Y in bixbyite Y₂O₃, alone and with a neighbouring defect", "Capture at the (0/-1) level of defects on a site of Y in bixbyite Y₂O₃", "Capture at the (0/-1) level of a vacancy on a cation's site, in several hosts"], "method": "Every value is calculated by DFT, and not measured, in our plane-wave PAW DFT code. Each is under its method's name: the screened hybrid HSE06; DD-r²SCAN, which is r²SCAN with a share of 1/ε∞ = 0.267 of unscreened exact exchange; the middle-range hybrid HISS; or plain r²SCAN, whose gap is too narrow. The cell has 160 sites, on r²SCAN's lattice, with one mean-value k-point and smooth cutoffs centred on 510 eV (HSE06 and HISS) and 540 eV (DD-r²SCAN and r²SCAN). Each charge's start came from a search of many sites, shapes and spins in r²SCAN and HSE06, on an earlier build. HSE06 relaxed those starts. To find two states that a downhill path joins, one charge's structure is then given the other charge and relaxed. Each method relaxed both states at those spins, and followed each along the line through the minima, with closed shells kept unpolarised. Lower electronic states were searched for at both minima's structures, and not at the other points. The points take a looser SCF tolerance than the default, which moved a test's energy by under 0.2 meV. Where the carrier leaves its orbital on the defect, the difference of the two curves is extended as a straight line. Levels have Kumagai and Oba's correction (Phys. Rev. B 89, 195205), and count from that method's own band edges. The ions beyond the cell are added, as a second vibration that a point charge displaces, to the relaxation energies, Huang–Rhys factors, light, barriers and cross-sections. Cross-sections follow Alkauskas, Yan and Van de Walle (Phys. Rev. B 90, 075202), on each method's anharmonic curves. All take HSE06's electron–phonon coupling with the bands within 26 meV of the edge, uncorrected for the cell's charge, and a point charge's Sommerfeld factor at HSE06's harmonic mean mass. That analysis is by our own code. There is no spin–orbit coupling, dispersion term, vibrational entropy or narrowing of the gap by vibrations.", "lab_check": {"result": "This kind missed most of the marks that were set before it was compared with measurements. Only its levels passed. The figures are HSE06's, mostly for Si, Ge and GaN, and no gate oxide or silicon nitride was checked.", "levels": "Passed in HSE06 and DD-r²SCAN, and missed in the other two. 55 of 57 were found, and missed by 0.13 eV on average (10% of the gap), and by up to 0.67. DD-r²SCAN's missed by 0.13, HISS's by 0.18 and r²SCAN's by 0.28. Differences within a host missed by 0.14 eV, which is 90% of their mean size, though those over 0.2 eV had the right sign in 93% of pairs. The only three in oxides (Ga₂O₃ and ZnO) were all about 0.4 eV too shallow (34 to 71% of their depth). HSE06's gaps of GaN and AlN are 8% too narrow, and the other hybrids' 5 to 16% too wide. Oxides' gaps may be further off.", "relaxation_energies": "Missed. 20 were too large by 0.17 eV on average (53% of the measured mean), as an offset and not a factor, and the other hybrids' were larger still. In GaN about 0.07 eV of that comes from how the measured ones are defined. Changes within a host were good to 28%, and those over 0.1 eV had the right sign in 96% of pairs. Ten phonon energies were 37% too low, largely as they leave out the ions beyond the cell.", "light": "Missed. All 16 energies were too low, by 0.45 eV on average (17%; DD-r²SCAN's missed by 12% and HISS's by 11%) and by up to 1.3 in ZnO, though changes over 0.2 eV within a host all had the right sign. Ten widths in GaN were within 11% on average, but their order was unreliable.", "cross_sections": "Missed badly. 30 of 44 got a value. The 16 that release under three times their relaxation energy were off by a median factor of 10, and by up to 10⁵. The other 14 were off by a median factor of about 6,000, and by up to 10¹⁰ or more, nearly all too low, as were all 7 at attractive centres.", "barriers": "Missed. The cross-sections' own had a value for only 11, which missed by 0.02 eV on average, or as much as their size. Of the 16 classical barriers on the curves, 8 were under 0.1 eV, and the rest were 0.12 to 2.3 eV. So a high barrier or a small cross-section here doesn't show that the real capture is slow."}, "known_error": "A random sample, of 69 levels of 25 defects, was repeated in HSE06 in a cell about twice as large, at one k-point. In gaps over 2 eV the levels moved by 0.3% of the gap on average, the relaxation energies by 1.5% of their mean and the barriers by 5% of theirs. In narrower gaps those were 1.3%, 7% and 27%, the last mostly in a few cases. Cross-sections typically moved under twofold, but at worst by over 10⁵ (in Ge). By the later, fuller set of those repeats, about one in nine distances between the minima, and one in seven Huang–Rhys factors, moved by 10% or more. Searching 26 crossings in all coordinates changed their barriers by about 20% of their mean, and lowered 5 by over 0.1 eV. In a small cell, VASP's HSE06 repeated 172 sums of the two relaxation energies to 0.3% of their mean in the wider gaps, and to 0.5% in the narrower. In one more it ended in another electronic state, and was 55% higher. A barrier that rests on an extended curve is rough. Searching 61 defects again, with three times the random moves, found a lower state at 7 of their 183 stable charges (4%).", "definitions": "Q is the mass-weighted distance along the straight line from the higher charge's minimum (x = 0) to the lower's (x = 1). A charge's relaxation energy is its energy at the other's structure above its own minimum. Its phonon energy is from the cell's curvature along Q about that minimum, and its Huang–Rhys factor counts the phonons in its relaxation. A barrier on the curves is the least classical energy at which the two states meet, with the carrier at its band's edge. Tunnelling or a crossing off the line can make a real activation energy far lower, and a repulsive centre's field adds to it. Marcus's is (released − λ)²/4λ, for the mean relaxation energy λ, where the two are within twofold. A capture is inverted if it releases more than the final charge's relaxation energy. Light's energies are vertical ones, between the level and that band's edge. They're given where they lie in the gap and both charges keep the carrier on the defect, and don't show that it glows. A width is at half height, for a Gaussian. It takes one vibration along the line for all those in the cell, and so is narrower than they would give wherever soft and stiff ones both take part. A cross-section is for direct capture by many phonons alone, into one final structure, and is the coefficient over √(3kT/m), with the density-of-states mass. It leaves out capture through excited or hydrogen-like states, other vibrations, Auger capture and light, so a real one can be far larger. The carrier is taken to be in its band, though many oxides trap holes by themselves. A host's atom between the sites, with an empty site beside it, has sometimes just swung aside by about 1 Å, with its bonds whole. A small v is a vacancy.", "notes_with_values_in_HSE06_unless_they_name_another_method": ["In this host HSE06 traps a hole with no defect, about 0.13 eV from its band's edge. So a defect binds one only by as much as its level is deeper than that.", "Some of these results are doubtful; see the notes after them."], "band_gap_eV": {"HSE06": 5.66, "DD-r²SCAN": 6.82, "HISS": 6.42, "r²SCAN": 4.67}, "level_above_valence_band_eV": {"HSE06": 2.05, "DD-r²SCAN": 2.71, "HISS": 2.55, "r²SCAN": 1.22}, "distance_between_the_minima_u½Å": {"HSE06": 2.93, "DD-r²SCAN": 2.91, "HISS": 2.92, "r²SCAN": 2.84}, "longest_move_of_an_atom_Å": {"HSE06": 0.14, "DD-r²SCAN": 0.14, "HISS": 0.14, "r²SCAN": 0.12}, "part_of_each_relaxation_energy_from_ions_beyond_the_cell_eV": 0.29, "states": [{"charge": 0, "net_spin_μB": 1, "structure_in_HSE06": "A 6-fold site of Y is empty. Of the host's other atoms, these have drawn together: O–O from 3.12 to 1.31 Å. Of the host's other atoms, these have drawn apart: Y–O from 2.33 to 3.39 Å and O–Y from 2.33 to 3.39 Å.", "relaxation_energy_eV": {"HSE06": 1.5, "DD-r²SCAN": 1.63, "HISS": 1.68, "r²SCAN": 1.0}, "phonon_energy_meV": {"HSE06": 37, "DD-r²SCAN": 38, "HISS": 39, "r²SCAN": 34}, "Huang_Rhys_factor": {"HSE06": 37.0, "DD-r²SCAN": 39.0, "HISS": 40.0, "r²SCAN": 25.0}}, {"charge": -1, "net_spin_μB": 0, "structure_in_HSE06": "A 6-fold site of Y is empty. Of the host's other atoms, these have drawn together: O–O from 3.12 to 1.47 Å. Of the host's other atoms, these have drawn apart: Y–O from 2.33 to 3.34 Å and O–Y from 2.33 to 3.35 Å.", "relaxation_energy_eV": {"HSE06": 1.6, "DD-r²SCAN": 1.67, "HISS": 1.71, "r²SCAN": 1.45}, "phonon_energy_meV": {"HSE06": 36, "DD-r²SCAN": 37, "HISS": 37, "r²SCAN": 35}, "Huang_Rhys_factor": {"HSE06": 40.0, "DD-r²SCAN": 41.0, "HISS": 42.0, "r²SCAN": 37.0}}], "electron_capture": {"reaction": "v_Y(0) + e⁻ → v_Y(-1)", "centre": "neutral", "energy_released_eV": {"HSE06": 3.6, "DD-r²SCAN": 4.1, "HISS": 3.87, "r²SCAN": 3.45}, "Marcus's_barrier_eV": {"HSE06": 0.68, "DD-r²SCAN": 0.91, "HISS": 0.7, "r²SCAN": 1.01}, "emitted_light_eV": {"HSE06": 2.0, "DD-r²SCAN": 2.43, "HISS": 2.16, "r²SCAN": 2.01}, "its_width_at_0_K_eV": {"HSE06": 0.61, "DD-r²SCAN": 0.63, "HISS": 0.64, "r²SCAN": 0.59}, "absorbed_light_that_frees_the_carrier_eV": {"HSE06": 5.11, "DD-r²SCAN": 5.73, "HISS": 5.55, "r²SCAN": 4.46}, "doubts_on_the_cross_section": "The coupling along the line is very weak, as it is where symmetry forbids it, so other vibrations, or a band just past the edge, may carry the capture.", "direct_multiphonon_cross_section_at_300_K_cm²": {"HSE06": "under 1e-24", "DD-r²SCAN": "under 1e-24", "HISS": "under 1e-24", "r²SCAN": "under 1e-24"}, "in_HSE06": {"coupling_eV_per_u½Å": 0.0001, "coupling_taken_at": "v_Y(-1)", "Sommerfeld_factor_at_300_K": 1.0}}, "hole_capture": {"reaction": "v_Y(-1) + h⁺ → v_Y(0)", "centre": "attractive", "energy_released_eV": {"HSE06": 2.05, "DD-r²SCAN": 2.71, "HISS": 2.55, "r²SCAN": 1.22}, "barrier_rests_on_an_extended_curve_in": "HSE06, DD-r²SCAN, HISS and r²SCAN", "barrier_on_the_curves_eV": {"HSE06": 0.07, "r²SCAN": 0.02}, "Marcus's_barrier_eV": {"HSE06": 0.04, "DD-r²SCAN": 0.17, "HISS": 0.11, "r²SCAN": 0.0}, "emitted_light_eV": {"HSE06": 0.55, "DD-r²SCAN": 1.09, "HISS": 0.87, "r²SCAN": 0.21}, "its_width_at_0_K_eV": {"DD-r²SCAN": 0.59, "HISS": 0.61}, "absorbed_light_that_frees_the_carrier_eV": {"HSE06": 3.66, "DD-r²SCAN": 4.39, "HISS": 4.26, "r²SCAN": 2.66}, "doubts_on_the_cross_section": "A value over 1.5e-14 cm² passes what s-wave scattering allows at 300 K, so it only shows that the capture is very fast.", "direct_multiphonon_cross_section_at_300_K_cm²": {"HSE06": 1.1e-14, "DD-r²SCAN": 2.7e-16, "HISS": 2.2e-15, "r²SCAN": 4.7e-14}, "its_range_among_the_hybrids_in_decades": 1.6, "in_HSE06": {"coupling_eV_per_u½Å": 0.0086, "coupling_taken_at": "v_Y(0)", "Sommerfeld_factor_at_300_K": 20.0, "coefficient_at_300_K_cm³_per_s": 7.7e-08, "cross_section_cm²": {"150 K": 1.4e-14, "450 K": 1.1e-14}, "its_activation_energy_near_300_K_eV": 0.0}}, "agreement_between_methods": {"the_level_lies": {"in the gap's lower half": "HSE06, DD-r²SCAN, HISS and r²SCAN"}, "the_lower_barrier_on_the_curves_is": {"the hole's": "HSE06, DD-r²SCAN, HISS and r²SCAN"}, "the_electron's_capture_is": {"inverted": "HSE06, DD-r²SCAN, HISS and r²SCAN"}, "the_hole's_capture_is": {"inverted": "HSE06, DD-r²SCAN, HISS and r²SCAN"}, "range_of_λ_among_the_hybrids_as_percent_of_its_mean": 9}, "atoms_in_HSE06": {"orbital_that_takes_the_carrier": "By Löwdin's projections at x = 0.5 and one k-point, which can make like atoms differ, it has 43% on O1 (mostly p) and 43% on O2 (mostly p), and 1% on the half of the atoms that is furthest from the defect.", "bonds_and_near_distances_that_change_most_Å_from_0_to_-1": ["Y2–O1 2.574 → 2.363", "O2–Y1 2.574 → 2.363", "Y3–O2 2.615 → 2.410", "O1–Y4 2.615 → 2.410", "O4–O2 4.310 → 4.505", "O3–O1 4.310 → 4.504", "O1–O2 1.307 → 1.469", "O1–O5 3.918 → 4.073", "Y3–O7 2.185 → 2.260"], "shortest_distances_between_a_vacancy's_neighbours_Å": ["O–O 1.31 → 1.47 (3.12 in the perfect crystal)", "O–O 3.27 → 3.30 (2.93 in the perfect crystal)", "O–O 3.27 → 3.30 (2.93 in the perfect crystal)", "O–O 3.31 → 3.34 (2.92 in the perfect crystal)", "O–O 3.31 → 3.34 (2.92 in the perfect crystal)", "O–O 3.59 → 3.73 (2.92 in the perfect crystal)"], "columns": "atom | place at x = 0, in Å from the defect's middle | move to x = 1, in Å | moments at x = 0 and 1, in μB | Bader charges likewise", "nearest_atoms": ["O1 | 1.91 -0.43 0.49 | 0.11 -0.04 0.07 | 0.46 0.00 | -0.45 -0.80", "O2 | 1.91 0.43 -0.49 | 0.11 0.04 -0.07 | 0.46 0.00 | -0.45 -0.80", "O3 | -1.33 1.68 -1.41 | -0.07 0.01 -0.01 | 0.00 0.00 | -1.46 -1.46", "O4 | -1.33 -1.68 1.41 | -0.07 -0.01 0.01 | 0.00 0.00 | -1.46 -1.46", "O5 | -1.00 -1.54 -1.88 | -0.04 -0.01 -0.01 | 0.00 0.00 | -1.45 -1.44", "O6 | -1.00 1.54 1.88 | -0.04 0.01 0.01 | 0.00 0.00 | -1.45 -1.44", "Y1 | 3.08 -0.10 -2.72 | -0.04 0.01 0.11 | 0.01 0.00 | 2.23 2.24", "Y2 | 3.08 0.10 2.72 | -0.04 -0.01 -0.11 | 0.01 0.00 | 2.23 2.24", "Y3 | 3.10 2.75 -0.26 | -0.04 -0.12 -0.02 | 0.01 0.00 | 2.23 2.23", "Y4 | 3.10 -2.75 0.26 | -0.04 0.12 0.02 | 0.01 0.00 | 2.23 2.24", "O7 | 4.39 4.27 -1.15 | -0.01 -0.03 0.00 | 0.00 0.00 | -1.48 -1.49"]}, "curves_in_HSE06": {"columns": "x | Q in u½Å | the cell's energy in eV above its own minimum, of v_Y(0) | of v_Y(-1). Brackets mark a point that the curve leaves out, as one charge's electrons are changing their state there or before it, and a dash one that wasn't obtained.", "points": ["-1.25 | -3.65 | 2.630 | 6.927", "-0.94 | -2.76 | 1.423 | 5.114", "-0.64 | -1.87 | 0.618 | 3.578", "-0.32 | -0.95 | 0.153 | 2.314", "0.00 | 0.00 | 0.000 | 1.310", "0.25 | 0.73 | 0.085 | 0.736", "0.50 | 1.47 | 0.328 | 0.327", "0.75 | 2.20 | 0.715 | 0.082", "1.00 | 2.93 | 1.212 | 0.000", "1.33 | 3.89 | (1.725) | 0.144", "1.66 | 4.88 | – | 0.609", "2.00 | 5.86 | – | 1.412", "2.34 | 6.86 | – | 2.613"]}, "host_crystal": {"primitive_cell_Å": ["5.3045 5.3045 5.3045", "5.3045 -5.3045 -5.3045", "-5.3045 5.3045 -5.3045"], "supercell_matrix": [[-1, 1, 0], [0, -1, 1], [1, 2, 1]], "nearest_image_Å": 15, "means_over_directions_in_r²SCAN": {"optical_permittivity": 3.75, "static_permittivity": 12.8, "mean_longitudinal_optical_phonon_meV": 74}, "masses_of_one_band_and_valley_in_HSE06": {"electron": {"density_of_states": 0.52, "harmonic_mean": 0.52}, "hole": {"density_of_states": 2.9, "harmonic_mean": 2.5}}}, "notes_on_the_results": {"notes_with_values_in_HSE06_unless_they_name_another_method": ["v_Y(-1) is never the lowest charge (a negative U), by at least 0.26 eV: 0 and -3 are equal at 1.79 eV from the valence band's edge, though their lowest states and its own aren't all on one kind of site."]}, "run_times": ["HSE06 relaxation and search for lower electronic states in our DFT code, 3 runs (159 atoms): 26 to 30 s each on one H100.", "HSE06 in our DFT code: both charges' relaxations, the points of both curves, and the searches for lower electronic states (159 atoms): 197 s on one H100.", "HSE06 relaxation of the perfect supercell, and band edges in the primitive cell, in our DFT code (160 atoms): 20 s on one H200.", "HSE06 electron–phonon couplings with the band edges in our DFT code (159 atoms): 296 s on one H100.", "DD-r²SCAN in our DFT code: both charges' relaxations, the points of both curves, and the searches for lower electronic states (159 atoms): 281 s on one H100.", "DD-r²SCAN relaxation of the perfect supercell, and band edges in the primitive cell, in our DFT code (160 atoms): 20 s on one H200.", "HISS in our DFT code: both charges' relaxations, the points of both curves, and the searches for lower electronic states (159 atoms): 318 s on one H100.", "HISS relaxation of the perfect supercell, and band edges in the primitive cell, in our DFT code (160 atoms): 37 s on one H200.", "r²SCAN in our DFT code: both charges' relaxations, the points of both curves, and the searches for lower electronic states (159 atoms): 1,226 s on 32 vCPUs (AMD EPYC 9755).", "r²SCAN relaxation of the perfect supercell, and band edges in the primitive cell, in our DFT code (160 atoms): 18 s on 32 vCPUs (AMD EPYC)."]}